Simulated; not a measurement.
{"formula": "Hg3HfSe2Cl6", "space_group": "P2_1/c", "property": "phonon spectrum", "method": {"name": "harmonic phonons by finite displacements in r²SCAN+rVV10", "program": "The DFT code for the forces and phonopy 4.13 for the interpolation, with our own scripts for the force constants and sums", "known_error": "In our tests of r²SCAN on insulators without moments, the highest optical frequency at Γ, without any longitudinal shift, was typically 1.3% from the measured one (91 crystals) and the entropy at 298 K 1.2% (62), with nine in ten within about 6 and 4%, but one soft polar mode was 30% too low."}, "notes": ["The force constants are from frozen waves at 8 distinct wavevectors, on a superlattice that is at least 13 Å across.", "The LO–TO splitting is from Born charges and ε∞ found by perturbation theory with r²SCAN.", "The sums over the modes are given whether or not the crystal survives to each temperature, and leave out anharmonicity and thermal expansion.", "An instability between the calculated wavevectors could be missed, as could a weak one to a uniform strain.", "The Debye temperature is that of a Debye spectrum with the same mean frequency, and can lie far from the usual one, which rests on the sound waves.", "The dispersion's lines are in the reciprocal axes of the conventional cell, and run from Γ up to the wave that doubles the primitive cell. A point with * is interpolated, which is least sure for the lowest branches, and can make a real mode imaginary. At ζ = 0 the longitudinal modes have their shift for that direction.", "Wavevectors q are in the reciprocal axes of the conventional cell.", "The values leave out spin–orbit coupling.", "The remaining notes are on the crystal's structure and ground state.", "The gap of a halide in r²SCAN+rVV10 is typically 25 to 35% too narrow, by our tests."], "structure": {"cell": {"a": 6.525, "b": 7.512, "c": 13.135, "beta": 92.38}, "sites": [["Hg", "2a", 0, 0, 0], ["Hg", "4e", 0.0027, 0.1978, 0.2644], ["Hf", "2d", 0.5, 0, 0.5], ["Se", "4e", 0.1891, 0.539, 0.67], ["Cl", "4e", 0.1804, 0.6462, 0.9417], ["Cl", "4e", 0.3515, 0.0572, 0.6653], ["Cl", "4e", 0.3646, 0.2175, 0.9319]], "relaxed_in": "r²SCAN+rVV10", "starting_structure": "a measured one from the Crystallography Open Database"}, "values": {"has_imaginary_modes": false, "highest_frequency_cm-1": 332, "optical_frequencies_at_gamma_cm-1": [26, 27, 27, 30, 32, 32, 33, 37, 41, 47, 53, 53, 55, 56, 57, 57, 62, 66, 67, 69, 69, 76, 78, 84, 87, 90, 92, 95, 98, 99, 101, 124, 125, 129, 130, 137, 138, 147, 152, 154, 156, 157, 161, 162, 164, 166, 174, 180, 188, 189, 190, 223, 223, 229, 231, 232, 232, 254, 256, 257, 259, 261, 263, 264, 265, 267, 288, 331, 332], "frequencies_at_zone_boundary_cm-1": {"q = (1/2, 1/2, 1/2)": [16, 16, 22, 22, 29, 29, 32, 32, 44, 44, 47, 47, 48, 48, 57, 57, 58, 58, 62, 62, 62, 62, 67, 67, 72, 72, 79, 79, 85, 85, 99, 99, 104, 104, 123, 123, 134, 134, 146, 146, 147, 147, 153, 153, 157, 157, 165, 165, 171, 171, 185, 185, 193, 193, 225, 225, 229, 229, 230, 230, 256, 256, 257, 257, 267, 267, 269, 269, 273, 273, 330, 330], "q = (0, 0, 1/2)": [16, 16, 18, 18, 29, 29, 33, 33, 34, 34, 37, 37, 44, 44, 55, 55, 56, 56, 63, 63, 68, 68, 70, 70, 78, 78, 85, 85, 91, 91, 97, 97, 100, 100, 125, 125, 129, 129, 138, 138, 153, 153, 157, 157, 162, 162, 163, 163, 169, 169, 184, 184, 189, 189, 224, 224, 230, 230, 233, 233, 254, 254, 260, 260, 263, 263, 265, 265, 289, 289, 331, 331], "q = (0, 1/2, 0)": [22, 22, 26, 26, 30, 30, 34, 34, 35, 35, 42, 42, 49, 49, 51, 51, 52, 52, 58, 58, 67, 67, 69, 69, 79, 79, 82, 82, 92, 92, 100, 100, 101, 101, 124, 124, 134, 134, 137, 137, 152, 152, 155, 155, 159, 159, 162, 162, 175, 175, 184, 184, 191, 191, 225, 225, 228, 228, 230, 230, 253, 253, 257, 257, 264, 264, 272, 272, 284, 284, 331, 331], "q = (1/2, 1/2, 0)": [22, 22, 24, 24, 31, 31, 34, 34, 36, 36, 46, 46, 51, 51, 53, 53, 57, 57, 61, 61, 65, 65, 68, 68, 72, 72, 77, 77, 86, 86, 99, 99, 104, 104, 122, 122, 134, 134, 146, 146, 148, 148, 152, 152, 160, 160, 165, 165, 173, 173, 184, 184, 192, 192, 226, 226, 228, 228, 230, 230, 256, 256, 260, 260, 265, 265, 268, 268, 274, 274, 330, 330], "q = (0, 1/2, 1/2)": [22, 22, 23, 23, 29, 29, 34, 34, 38, 38, 44, 44, 50, 50, 52, 52, 55, 55, 55, 55, 62, 62, 68, 68, 79, 79, 83, 83, 92, 92, 99, 99, 100, 100, 124, 124, 133, 133, 138, 138, 153, 153, 155, 155, 160, 160, 163, 163, 172, 172, 186, 186, 191, 191, 226, 226, 228, 228, 231, 231, 254, 254, 259, 259, 261, 261, 267, 267, 289, 289, 331, 331], "q = (1/2, 0, 0)": [23, 23, 23, 25, 29, 30, 30, 31, 35, 35, 45, 47, 49, 50, 51, 56, 59, 61, 64, 64, 66, 67, 71, 72, 74, 76, 78, 85, 87, 91, 97, 98, 104, 106, 124, 124, 131, 131, 144, 144, 148, 149, 153, 154, 158, 159, 162, 164, 168, 173, 180, 186, 188, 191, 224, 224, 228, 229, 232, 232, 252, 256, 259, 262, 262, 264, 266, 271, 274, 303, 329, 331], "q = (1/2, 0, 1/2)": [23, 23, 26, 26, 29, 29, 33, 33, 34, 34, 38, 38, 51, 51, 54, 54, 62, 62, 65, 65, 67, 67, 71, 71, 75, 75, 85, 85, 86, 86, 98, 98, 105, 105, 125, 125, 131, 131, 146, 146, 148, 148, 151, 151, 158, 158, 162, 162, 171, 171, 185, 185, 188, 188, 224, 224, 230, 230, 231, 231, 253, 253, 260, 260, 264, 264, 267, 267, 288, 288, 330, 330]}, "dispersion_cm-1": {"(ζ, 0, 0)": {"ζ = 0": [0, 0, 0, 26, 27, 27, 30, 32, 32, 33, 37, 41, 52, 53, 54, 55, 56, 57, 62, 64, 66, 67, 69, 70, 76, 78, 84, 90, 90, 92, 95, 98, 99, 104, 125, 125, 129, 130, 138, 146, 152, 154, 156, 157, 158, 161, 162, 164, 166, 174, 180, 188, 189, 190, 223, 224, 229, 231, 232, 232, 254, 256, 257, 259, 261, 263, 264, 266, 288, 306, 331, 332], "ζ = 1/4*": [16, 18, 25, 25, 26, 28, 29, 32, 32, 35, 40, 45, 51, 53, 54, 56, 56, 57, 61, 62, 67, 69, 71, 71, 75, 77, 80, 88, 89, 91, 97, 98, 101, 106, 124, 125, 130, 130, 140, 145, 151, 152, 155, 155, 159, 160, 163, 164, 166, 173, 180, 187, 189, 190, 224, 224, 229, 229, 232, 232, 253, 255, 259, 260, 262, 264, 265, 269, 281, 305, 330, 332], "ζ = 1/2": [23, 23, 23, 25, 29, 30, 30, 31, 35, 35, 45, 47, 49, 50, 51, 56, 59, 61, 64, 64, 66, 67, 71, 72, 74, 76, 78, 85, 87, 91, 97, 98, 104, 106, 124, 124, 131, 131, 144, 144, 148, 149, 153, 154, 158, 159, 162, 164, 168, 173, 180, 186, 188, 191, 224, 224, 228, 229, 232, 232, 252, 256, 259, 262, 262, 264, 266, 271, 274, 303, 329, 331]}, "(0, ζ, 0)": {"ζ = 0": [0, 0, 0, 26, 27, 27, 30, 32, 32, 33, 37, 43, 47, 53, 53, 55, 56, 57, 61, 63, 66, 67, 69, 74, 76, 78, 84, 87, 90, 92, 96, 98, 99, 101, 124, 125, 130, 136, 137, 141, 147, 152, 154, 157, 159, 161, 162, 164, 166, 174, 180, 188, 189, 190, 223, 224, 229, 231, 232, 236, 254, 257, 259, 259, 261, 264, 265, 267, 288, 291, 331, 332], "ζ = 1/4*": [12, 18, 22, 24, 28, 30, 31, 34, 34, 35, 37, 41, 46, 48, 51, 54, 55, 56, 57, 65, 65, 68, 70, 72, 77, 79, 82, 85, 91, 91, 98, 99, 99, 100, 124, 124, 132, 135, 137, 139, 148, 154, 155, 157, 158, 160, 162, 164, 168, 179, 180, 187, 188, 192, 224, 225, 229, 229, 231, 234, 254, 254, 257, 258, 263, 264, 267, 274, 282, 288, 331, 332], "ζ = 1/2": [22, 22, 26, 26, 30, 30, 34, 34, 35, 35, 42, 42, 49, 49, 51, 51, 52, 52, 58, 58, 67, 67, 69, 69, 79, 79, 82, 82, 92, 92, 100, 100, 101, 101, 124, 124, 134, 134, 137, 137, 152, 152, 155, 155, 159, 159, 162, 162, 175, 175, 184, 184, 191, 191, 225, 225, 228, 228, 230, 230, 253, 253, 257, 257, 264, 264, 272, 272, 284, 284, 331, 331]}, "(0, 0, ζ)": {"ζ = 0": [0, 0, 0, 26, 27, 27, 30, 32, 32, 33, 37, 41, 47, 53, 55, 56, 57, 57, 61, 62, 66, 67, 69, 72, 76, 78, 84, 88, 90, 92, 95, 99, 99, 101, 125, 125, 129, 130, 138, 138, 152, 154, 156, 157, 160, 161, 162, 164, 166, 174, 180, 188, 190, 190, 223, 223, 229, 231, 232, 235, 254, 256, 259, 260, 261, 263, 264, 267, 288, 290, 331, 332], "ζ = 1/4*": [9, 9, 17, 23, 24, 29, 31, 31, 33, 34, 38, 42, 46, 47, 54, 55, 57, 59, 60, 64, 67, 68, 68, 72, 77, 78, 84, 87, 91, 92, 96, 98, 99, 101, 125, 125, 129, 130, 138, 138, 153, 154, 156, 157, 161, 161, 162, 164, 167, 173, 181, 187, 189, 189, 223, 224, 230, 231, 232, 235, 254, 255, 259, 260, 262, 263, 264, 266, 289, 289, 331, 332], "ζ = 1/2": [16, 16, 18, 18, 29, 29, 33, 33, 34, 34, 37, 37, 44, 44, 55, 55, 56, 56, 63, 63, 68, 68, 70, 70, 78, 78, 85, 85, 91, 91, 97, 97, 100, 100, 125, 125, 129, 129, 138, 138, 153, 153, 157, 157, 162, 162, 163, 163, 169, 169, 184, 184, 189, 189, 224, 224, 230, 230, 233, 233, 254, 254, 260, 260, 263, 263, 265, 265, 289, 289, 331, 331]}}, "density_of_states": {"bin_width_cm-1": 20, "percent_of_modes": [2, 13, 11, 11, 8, 3, 7, 9, 6, 5, 0, 8, 5, 7, 2, 0, 3]}, "mean_frequency_cm-1": 136, "mean_frequency_by_element_cm-1": {"Hg": 71, "Hf": 120, "Se": 169, "Cl": 161}, "debye_temperature_of_the_mean_frequency_K": 261, "widest_gap_cm-1": 30, "branch_groups": [{"branches": 34, "range_cm-1": [0, 106], "kinetic_energy_percent": {"Hg": 46, "Cl": 38}}, {"branches": 20, "range_cm-1": [122, 193], "kinetic_energy_percent": {"Cl": 61, "Se": 29}}, {"branches": 6, "range_cm-1": [223, 236], "kinetic_energy_percent": {"Se": 61, "Hg": 36}}, {"branches": 10, "range_cm-1": [251, 306], "kinetic_energy_percent": {"Cl": 86, "Hf": 12}}, {"branches": 2, "range_cm-1": [329, 332], "kinetic_energy_percent": {"Cl": 100}}], "zero_point_energy_meV_per_atom": 25.3, "vibrational_free_energy_meV_per_atom": {"50 K": 23, "100 K": 16, "200 K": -12, "298 K": -50, "600 K": -212, "1000 K": -487}, "vibrational_entropy_J_per_K_mol_atoms": {"50 K": 9.0, "100 K": 19.0, "200 K": 33.2, "298 K": 42.4, "600 K": 59.4, "1000 K": 72.1}, "isochoric_heat_capacity_J_per_K_mol_atoms": {"50 K": 11.1, "100 K": 17.8, "200 K": 22.5, "298 K": 23.8, "600 K": 24.6, "1000 K": 24.8}, "isochoric_specific_heat_at_298_K_J_per_g_K": 0.248, "mean_on_site_force_constant_N_per_m": {"Hg": 108, "Hf": 227, "Se": 154, "Cl": 69}, "rms_displacement_along_one_axis_at_298_K_Å": {"Hg": 0.166, "Hf": 0.122, "Se": 0.145, "Cl": 0.167}, "rms_displacement_along_one_axis_at_0_K_Å": {"Hg": 0.044, "Hf": 0.037, "Se": 0.045, "Cl": 0.065}, "rms_displacement_by_axis_at_298_K_Å": {"Hg": {"a": 0.198, "b": 0.145, "c": 0.149}, "Hf": {"a": 0.112, "b": 0.13, "c": 0.124}, "Se": {"a": 0.149, "b": 0.144, "c": 0.144}, "Cl": {"a": 0.163, "b": 0.174, "c": 0.164}}}, "ground_state": {"method": "r²SCAN+rVV10", "program": "dft", "energy_above_hull_meV_per_atom": 0, "magnetic_order": "none"}, "notes_on_the_results": {"notes": ["The optical frequencies at Γ are without the shift of the longitudinal modes, which takes none above the highest.", "The zone's boundary is listed only where a wave doubles the cell. The softest mode there has 61% of its kinetic energy on Hg, 16% on Se and 13% on Cl. Hg moves furthest."]}, "run_times": {"this_property": ["r²SCAN+rVV10 single point, 173 runs: from 12 s (24 atoms, 32 k-points) to 2.3 min (48 atoms, 16 k-points) on 16 vCPUs, summing to 99 min.", "r²SCAN DFPT permittivity and Born charges with their ground state (24 atoms, 18 k-points, further k-points of its own for the field's response): 2.1 min on 4 vCPUs (Intel Xeon Platinum 8488C).", "phonopy, phonon spectrum and thermal properties from given force constants (24 atoms): 5 s on 4 vCPUs (AMD EPYC).", "phonopy, phonon density of states from given force constants (24 atoms): 2 s on 4 vCPUs (AMD EPYC).", "phonopy, phonon dispersion from given force constants (24 atoms): 2 s on 4 vCPUs (AMD EPYC).", "Together these used 27 vCPU-hours."]}}